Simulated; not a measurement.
{"formula": "TlMnVSe3", "space_group": "Cmcm", "property": "orbital make-up of the electronic states", "method": {"name": "r²SCAN, with Löwdin's projections of the states", "program": "our DFT code", "known_error": "In our tests on 61 crystals, our DFT code and VASP agreed within 0.05 eV on a centre and 1 point on a share nine times in ten, but another choice of orbitals often changes a share by 10 to 60% of itself, and typically moves a centre by 0.1 eV, or by 0.3 for an early metal's d and 0.7 for a metal's p."}, "notes": ["Our DFT code projects the states on free atoms' orbitals, made orthogonal by Löwdin's method, and our own script averages over energy, so counts and shares are approximate.", "A shell's centre is the mean energy of the middle 80% of its filled states, over all its element's atoms, and its marks are the means around their 10% and 90% points. Its count includes its share of the bonds, so a formally empty shell has one too.", "Energies are from the Fermi level, and states are counted down to −12 eV, or −17 for Tl 6s, Tl 6p, V 3d and Se 4p. A shell may have gaps between its marks, so its centre is a mean and needn't be a level. Weight in a distant band can pull a mark far out, and the centre too.", "Densities of states are of both spins, and are converged to about 5%, except beside narrow peaks and in dips. Those at the Fermi level are averaged over about 0.1 eV, so beside a steep edge they take in its tail.", "The rest of the states lies in shells that aren't named, such as most elements' outer s, or in no orbital, as between the atoms. Most metals' empty p shells aren't projected on, so their neighbours' counts and shares take in part of that weight.", "These states are calculated without spin–orbit coupling, which would split Se 4p and Tl 6p.", "The remaining notes are on the crystal's structure and ground state.", "Without a U, r²SCAN can turn an insulating sulfide or selenide with moments into a metal, as r²SCAN did GaV₄S₈ in our tests, though most such metals had no gap in HSE06 either.", "r²SCAN can give a metal moments that are too large, or that the real one lacks, and can choose the wrong order."], "values": {"filled_shells": {"Tl 6s": {"electrons_per_atom": 1.9, "centre_eV": -5.06, "lower_mark_eV": -6.6, "upper_mark_eV": -1.9}, "Tl 6p": {"electrons_per_atom": 1.0, "centre_eV": null, "lower_mark_eV": null, "upper_mark_eV": -1.2}, "Mn 3d": {"electrons_per_atom": 5.4, "centre_eV": -2.91, "lower_mark_eV": -4.3, "upper_mark_eV": -0.9}, "V 3d": {"electrons_per_atom": 3.7, "centre_eV": -1.72, "lower_mark_eV": -4.1, "upper_mark_eV": -0.4}, "Se 4p": {"electrons_per_atom": 4.7, "centre_eV": -2.95, "lower_mark_eV": -5.0, "upper_mark_eV": -1.0}}, "states_at_the_fermi_level_per_eV_per_atom": 0.22, "mean_states_per_eV_per_atom_in_ranges_from_the_fermi_level": {"−1.5 to 0 eV": 0.63, "−0.3 to 0 eV": 0.3, "0 to 0.3 eV": 0.22, "0 to 1.5 eV": 0.26}, "shares_at_the_fermi_level_percent": {"Se 4p": 45, "V 3d": 35, "Mn 3d": 13, "Tl 6s": 2, "Tl 6p": 2, "the rest": 3}, "states_at_the_fermi_level_per_eV_per_atom_of_its_element": {"Tl 6s": 0.024, "Tl 6p": 0.024, "Mn 3d": 0.18, "V 3d": 0.45, "Se 4p": 0.2}}, "structure": {"cell": {"a": 3.733, "b": 14.848, "c": 10.165}, "sites": [["Tl", "4c", 0, 0.251, 0.25], ["Mn", "4c", 0, 0.5422, 0.25], ["V", "4a", 0, 0, 0], ["Se", "4c", 0, 0.9343, 0.25], ["Se", "8f", 0, 0.3793, 0.539]], "relaxed_in": "r²SCAN", "starting_structure": "a calculated one from the Alexandria database"}, "ground_state": {"method": "r²SCAN", "program": "our DFT code", "energy_above_hull_meV_per_atom": 57, "magnetic_order": "antiferromagnetic"}, "notes_on_the_results": {"notes": ["Part of Tl 6p lies far down, among the s bands, which pull its lower mark down to −13.2 eV, and can pull its centre too, which comes out at −5.14 eV, so neither is given as a value.", "Within 1.5 eV of the Fermi level the density of states, per eV and atom and averaged over about 0.1 eV, is highest (0.93) at −0.60 eV. Unaveraged, it is under 0.002, as in a gap or a very light band, from about +0.58 to +1.03 eV."]}, "run_times": {"this_property": ["Our DFT code, r²SCAN single point with density of states (24 atoms, 120 k-points, 630-point k-mesh for the density of states, spin-polarised): 7.9 min on 16 vCPUs (Intel Xeon)."]}}